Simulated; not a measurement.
{"formula": "K3SbS4", "space_group": "Cmc2_1", "property": "relaxed structure and ground state", "method": {"name": "BLYP", "program": "dft", "in_general": "The crystal is relaxed with density functional theory in a plane-wave PAW code, using BLYP, a GGA functional, with spin. DFT starts from a learned potential's guess (PET-MAD or PET-OMat) where that lies near the starting structure, and from the starting structure too where the guess goes far. A few collinear magnetic orders are tried wherever a moment survives, and the relaxation keeps the starting symmetry unless such an order lowers it. All this is at 0 K, for perfectly ordered crystals, without zero-point energy, spin–orbit coupling, a Hubbard U or long-range dispersion forces."}, "values": {"volume_Å3_per_atom": 32.92, "density_g_per_cm3": 2.32, "formation_energy_eV_per_atom": -0.957, "band_gap_eV": 1.93, "least_direct_gap_eV": 1.93, "magnetic_order": "none"}, "structure": {"cell": {"a": 11.19, "b": 11.805, "c": 7.974}, "sites": [["K", "4a", 0, 0.1892, 0], ["K", "8b", 0.2157, 0.4582, 0.0021], ["Sb", "4a", 0, 0.2589, 0.5009], ["S", "4a", 0, 0.0761, 0.3678], ["S", "4a", 0, 0.4048, 0.2903], ["S", "8b", 0.1749, 0.2767, 0.6721]], "relaxed_in": "BLYP", "starting_structure": "a measured one from the Crystallography Open Database", "before_relaxation": {"space_group": "Cmc2_1", "cell": {"a": 10.712, "b": 11.289, "c": 7.705}, "sites": [["K", "4a", 0, 0.2007, 0], ["K", "8b", 0.2232, 0.4699, 0.0078], ["Sb", "4a", 0, 0.2547, 0.4996], ["S", "4a", 0, 0.071, 0.3553], ["S", "4a", 0, 0.4091, 0.2957], ["S", "8b", 0.1778, 0.2692, 0.6748]]}}, "measured": ["Measured at an unlisted temperature: a = 10.712 Å, b = 11.289 Å and c = 7.705 Å (Bensch and Dürichen, Zeitschrift für Kristallographie - New Crystal Structures 212, 95, 1997; COD 8103946). The relaxed volume is 13.1% larger. In the measured cell, the relaxed fractional coordinates put every atom within 0.16 Å of its measured place."], "notes_on_the_results": {"notes": ["Relaxed K₃SbS₄: space group Cmc2_1, 16 atoms in the primitive cell, 32.92 Å³ per atom, 2.32 g/cm³", "Neighbours: K1 has 7 S (5 at 3.22 to 3.44 and 2 at 3.91 Å). K2 has 6 S at 3.32 to 3.44 Å. Sb has 4 S (3 at 2.40 and 1 at 2.41 Å) [SbS₄ tetrahedron]. S1 has 1 Sb at 2.40 Å and 4 K (1 at 3.22, 1 at 3.30 and 2 at 3.38 Å). S2 has 1 Sb at 2.41 Å and 5 K (2 at 3.36, 2 at 3.39 and 1 at 3.44 Å). S3 has 1 Sb at 2.40 Å and 5 K (4 at 3.32 to 3.44 and 1 at 3.91 Å). The shortest K–K distance is 3.99 Å.", "Formation energy: −0.957 eV per atom, from bcc K (space group Im-3m), rhombohedral Sb (space group R-3m) and orthorhombic S₈ (space group Fddd).", "Magnetism: no moments survive from a start with parallel spins.", "Band gap (BLYP): 1.93 eV, direct, at Γ."]}, "run_times": {"this_calculation": ["BLYP single point, 2 runs (16 atoms): 12 s (3×3×3 k-mesh, spin-polarised) and 16 s (96 k-points) on 4 vCPUs (AMD EPYC).", "BLYP relaxation (16 atoms, 3×3×3 k-mesh, 6 steps): 14 s on 4 vCPUs (AMD EPYC).", "BLYP single point with band energies, 2 runs (16 atoms, 3×3×3 k-mesh): 9 s (bands at 9 k-points) and 18 s (bands at 40 k-points) on 4 vCPUs (AMD EPYC).", "Together these used 4.6 vCPU-minutes."]}}